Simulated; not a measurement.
{"formula": "Na2V(SO4)F3", "space_group": "P-1", "property": "effective masses", "method": {"name": "r²SCAN+U without spin–orbit coupling or phonons, as the bare bands' conductivity masses, averaged over each edge's carriers at 300 K", "program": "The DFT code and BoltzTraP2 26.3.1"}, "notes": ["A carrier's mass is the harmonic mean over directions.", "The distance to the next band is the least at one k-point, among the states within 0.1 eV of the edge.", "A density-of-states mass is that of one band with both spins which would hold as many carriers.", "The moments are held in their order, which a real crystal may have lost at 300 K. Another order, even of nearly the same energy, can halve or double a heavy mass.", "Values are capped at 50 mₑ. A heavier mass is only rough, and the interpolation's noise can make it far too light.", "These masses can depend strongly on the U, and with the same U two codes differed by a quarter in one of our tests. Real carriers in such a crystal may hop as small polarons, which are left out.", "Coordinates of k are in the reciprocal axes of the conventional cell.", "The remaining notes are on the crystal's structure and ground state.", "In our tests on oxides, the gap in r²SCAN with a U missed measured ones by 0.5 eV on average, and was about as often too wide as too narrow.", "r²SCAN+U can choose the wrong magnetic order, or give one to a crystal that really has none."], "caution": "Some of these results are doubtful; see the notes after them.", "structure": {"cell": {"a": 6.336, "b": 6.408, "c": 7.411, "alpha": 66, "beta": 89.4, "gamma": 85.65}, "sites": [["Na", "2i", 0.2945, 0.3191, 0.2004], ["Na", "2i", 0.4647, 0.2244, 0.7139], ["V", "1a", 0, 0, 0], ["V", "1g", 0, 0.5, 0.5], ["S", "2i", 0.228, 0.7084, 0.7735], ["O", "2i", 0.0472, 0.7068, 0.6466], ["O", "2i", 0.1276, 0.7335, 0.9508], ["O", "2i", 0.3593, 0.8965, 0.6683], ["O", "2i", 0.355, 0.4885, 0.8491], ["F", "2i", 0.0781, 0.2263, 0.7333], ["F", "2i", 0.2651, 0.0218, 0.1066], ["F", "2i", 0.2871, 0.4956, 0.4231]], "relaxed_in": "r²SCAN+U (U = 1 eV on V)", "starting_structure": "a calculated one from the Materials Cloud three-dimensional crystals database, as copied in the data set Massive Atomic Diversity"}, "values": {"electron_mass_mₑ": 38, "electron_masses_by_direction_mₑ": {"along [01−1]": 13, "normal to the bc plane": "over 50", "at 9° from [011]": "over 50"}, "electron_density_of_states_mass_mₑ": 16, "effective_density_of_conduction_states_at_300_K_per_cm3": 1.6e+21, "conduction_bottom_at": "zone-boundary point k = (0.5, 0.5, 0.5)", "distance_to_the_next_conduction_band_of_its_spin_eV": 1.34, "distance_to_the_conduction_bottom_of_the_other_spin_eV": 0.14, "hole_mass_mₑ": "over 50", "hole_masses_by_direction_mₑ": {"along [01−1]": 39, "at 4° from a": "over 50", "at 10° from [011]": "over 50"}, "hole_density_of_states_mass_mₑ": 18, "effective_density_of_valence_states_at_300_K_per_cm3": 1.9e+21, "valence_top_at": "zone-boundary point k = (0.5, 0, −0.5)", "distance_to_the_next_valence_band_of_its_spin_eV": 0.35, "distance_to_the_valence_top_of_the_other_spin_eV": 0.11}, "ground_state": {"method": "r²SCAN+U", "program": "dft", "energy_above_hull_meV_per_atom": 0, "magnetic_order": "ferrimagnetic"}, "notes_on_the_results": {"notes": ["Electrons, whose edge lies at the zone-boundary point k = (0.5, 0.5, 0.5): 12.7 mₑ along [01−1], 1900 normal to the bc plane and over 11000 at 9° from [011], with a harmonic mean of 37.8. Their density-of-states mass, that of one band with both spins which would hold as many carriers as all their valleys do, is 16.0 mₑ. At the edge's own wavevector, the next band of its spin lies 1.40 eV higher. Among the states within 0.1 eV of the edge, that vertical distance falls to about 1.34 eV. The other spin's edge lies about 0.14 eV higher.", "Holes, whose edge lies at the zone-boundary point k = (0.5, 0, −0.5): 39.4 mₑ along [01−1], 400 at 4° from a and 5500 at 10° from [011], with a harmonic mean of 110. Their density-of-states mass, that of one band with both spins which would hold as many carriers as all their valleys do, is 18.1 mₑ. At the edge's own wavevector, the next band of its spin lies 0.38 eV lower. Among the states within 0.1 eV of the edge, that vertical distance falls to about 0.35 eV. The other spin's edge lies about 0.11 eV lower.", "The gap of these bands, 1.72 eV, is well under HSE06's, 3.49, but HSE06 can overstate the gaps of such compounds, so either may be the nearer.", "The remaining notes are on the crystal's structure and ground state.", "Its opposed V moments are equal, as in an antiferromagnet, and it counts as ferrimagnetic only because no symmetry relates their sites."], "on_the_method": {"known_error": "We have no test on magnets or on bands as narrow as its electrons' and holes', whose masses depend strongly on the functional and the U, and whose real carriers often hop as small polarons."}}, "run_times": {"this_property": ["r²SCAN+U single point with band energies, 4 runs (22 atoms, 160 k-points, spin-polarised): from 42 s (bands at 40 k-points) to 53 s (bands at 122 k-points) on 16 vCPUs (AMD EPYC), summing to 3.3 min.", "BoltzTraP2, band interpolation and Boltzmann transport (22 atoms, 6 bands, 122 irreducible k-points): 3 s on 4 vCPUs (AMD EPYC).", "Together these used 53 vCPU-minutes."]}}